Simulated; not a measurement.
{"formula": "MgTiIrGa", "space_group": "F-43m", "property": "phonon spectrum", "method": {"name": "harmonic phonons by finite displacements in r²SCAN", "program": "The DFT code for the forces and phonopy 4.13 for the interpolation, with our own scripts for the force constants and sums", "known_error": "In our tests on crystals that r²SCAN makes metals without moments, the entropy at 298 K was typically 2% from the measured one and at worst 13% too low (13 crystals), the highest optical frequency at Γ, without any longitudinal shift, typically 4% and at worst 14% (14), and the zone's boundary wasn't tested."}, "notes": ["The force constants are from frozen waves at 6 distinct wavevectors, on a superlattice that is at least 12 Å across.", "The electrons are smeared by 0.15 eV, which weakens any anomaly that comes from the Fermi surface.", "The sums over the modes are given whether or not the crystal survives to each temperature, and leave out anharmonicity, thermal expansion and the electrons' part.", "The k-points can move a metal's low modes far: in our tests a denser mesh raised one by half in one metal, and made a large imaginary one real in another.", "An instability that the Fermi surface causes between the calculated wavevectors could be missed, as could a weak one to a uniform strain.", "The Debye temperature is that of a Debye spectrum with the same mean frequency, and can lie far from the usual one, which rests on the sound waves.", "The dispersion's lines are in the reciprocal axes of the conventional cell, and run from Γ up to the wave that doubles the primitive cell. A point with * is interpolated, which is least sure for the lowest branches, and can make a real mode imaginary.", "The values leave out spin–orbit coupling."], "structure": {"cell": {"a": 6.247}, "sites": [["Mg", "4a", 0, 0, 0], ["Ti", "4b", 0.5, 0.5, 0.5], ["Ir", "4c", 0.25, 0.25, 0.25], ["Ga", "4d", 0.75, 0.75, 0.75]], "relaxed_in": "r²SCAN", "starting_structure": "a calculated one from the Open Quantum Materials Database"}, "values": {"has_imaginary_modes": false, "highest_frequency_cm-1": 355, "optical_frequencies_at_gamma_cm-1": [106, 106, 106, 241, 241, 241, 316, 316, 316], "frequencies_at_zone_boundary_cm-1": {"X": [42, 42, 113, 116, 116, 169, 229, 229, 242, 334, 334, 338], "L": [72, 72, 97, 97, 101, 133, 255, 255, 267, 321, 321, 324]}, "dispersion_cm-1": {"(ζ, 0, 0)": {"ζ = 0": [0, 0, 0, 106, 106, 106, 241, 241, 241, 316, 316, 316], "ζ = 1/4*": [41, 41, 54, 102, 102, 131, 241, 241, 249, 314, 319, 319], "ζ = 1/2": [69, 69, 89, 93, 93, 163, 239, 239, 257, 318, 326, 326], "ζ = 3/4*": [56, 56, 107, 107, 107, 171, 233, 233, 249, 332, 332, 332], "ζ = 1": [42, 42, 113, 116, 116, 169, 229, 229, 242, 334, 334, 338]}, "(ζ, ζ, 0)": {"ζ = 0": [0, 0, 0, 106, 106, 106, 241, 241, 241, 316, 316, 316], "ζ = 1/4*": [27, 57, 77, 100, 114, 131, 241, 250, 252, 316, 317, 322], "ζ = 1/2": [39, 71, 102, 114, 115, 132, 238, 254, 274, 316, 322, 336], "ζ = 3/4*": [44, 82, 92, 115, 118, 147, 237, 238, 256, 320, 331, 348], "ζ = 1": [42, 42, 113, 116, 116, 169, 229, 229, 242, 334, 334, 338]}, "(ζ, ζ, ζ)": {"ζ = 0": [0, 0, 0, 106, 106, 106, 241, 241, 241, 316, 316, 316], "ζ = 1/8*": [26, 26, 57, 108, 108, 117, 242, 244, 244, 317, 317, 318], "ζ = 1/4*": [47, 47, 88, 109, 109, 133, 251, 251, 252, 318, 318, 320], "ζ = 3/8*": [64, 64, 97, 103, 103, 136, 255, 255, 264, 320, 320, 322], "ζ = 1/2": [72, 72, 97, 97, 101, 133, 255, 255, 267, 321, 321, 324]}}, "density_of_states": {"bin_width_cm-1": 20, "percent_of_modes": [0, 1, 6, 10, 9, 14, 5, 4, 1, 0, 0, 6, 14, 5, 0, 7, 14, 3]}, "mean_frequency_cm-1": 192, "mean_frequency_by_element_cm-1": {"Mg": 299, "Ti": 237, "Ir": 91, "Ga": 141}, "debye_temperature_of_the_mean_frequency_K": 369, "widest_gap_cm-1": 58, "branch_groups": [{"branches": 6, "range_cm-1": [0, 171], "kinetic_energy_percent": {"Ir": 49, "Ga": 41}}, {"branches": 3, "range_cm-1": [229, 275], "kinetic_energy_percent": {"Ti": 76, "Mg": 13}}, {"branches": 3, "range_cm-1": [314, 355], "kinetic_energy_percent": {"Mg": 80, "Ti": 10}}], "zero_point_energy_meV_per_atom": 35.7, "vibrational_free_energy_meV_per_atom": {"50 K": 35, "100 K": 31, "200 K": 13, "298 K": -16, "600 K": -146, "1000 K": -377}, "vibrational_entropy_J_per_K_mol_atoms": {"50 K": 4.0, "100 K": 11.3, "200 K": 23.6, "298 K": 32.3, "600 K": 49.0, "1000 K": 61.5}, "isochoric_heat_capacity_J_per_K_mol_atoms": {"50 K": 7.2, "100 K": 14.2, "200 K": 20.8, "298 K": 22.9, "600 K": 24.4, "1000 K": 24.7}, "isochoric_specific_heat_at_298_K_J_per_g_K": 0.274, "mean_on_site_force_constant_N_per_m": {"Mg": 134, "Ti": 169, "Ir": 113, "Ga": 106}, "rms_displacement_along_one_axis_at_298_K_Å": {"Mg": 0.089, "Ti": 0.076, "Ir": 0.084, "Ga": 0.105}, "rms_displacement_along_one_axis_at_0_K_Å": {"Mg": 0.052, "Ti": 0.042, "Ir": 0.033, "Ga": 0.047}}, "ground_state": {"method": "r²SCAN", "program": "dft", "energy_above_hull_meV_per_atom": 87, "magnetic_order": "none"}, "notes_on_the_results": {"notes": ["The zone's boundary is listed only where a wave doubles the cell. The softest mode there has 48% of its kinetic energy on Ir and 40% on Ga, and moves the atoms mostly across the wavevector. Ga moves furthest."]}, "run_times": {"this_property": ["r²SCAN single point (4 atoms, 3,456 k-points): 15 s on 4 vCPUs (AMD EPYC).", "r²SCAN single point, 18 runs: from 32 s (4 atoms, 3,456 k-points) to 2.2 min (16 atoms, 864 k-points) on 16 vCPUs (AMD EPYC), summing to 22 min.", "phonopy, phonon spectrum and thermal properties from given force constants (4 atoms): 2 s on 4 vCPUs (AMD EPYC).", "phonopy, phonon density of states from given force constants (4 atoms): 2 s on 4 vCPUs (AMD EPYC).", "phonopy, phonon dispersion from given force constants (4 atoms): 2 s on 4 vCPUs (AMD EPYC).", "Together these used 6.0 vCPU-hours."]}}